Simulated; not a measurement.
{"formula": "La4Y3Mg", "space_group": "P4/mmm", "property": "optical response and colour of a metal", "method": {"name": "r²SCAN", "program": "dft", "known_error": "In our tests on 21 metals, its reflectance near 633 nm missed the measured one by 4 percentage points in the median, but by 19 to 28 in copper, TiN and AuAl₂, and in an earlier test by 38 in VN."}, "notes": ["The spectrum is that of independent particles, without local fields or spin–orbit coupling. The free electrons' damping isn't calculated, but taken as 0.1 eV. The transitions between bands are smeared by 0.1 eV, and their lifetimes, which would smooth peaks and dips, are left out.", "A reflectance is a flat surface's at normal incidence, and the colour is that of its mirror reflection in daylight. They and ε are means over polarisations. The film is free-standing and has that mean ε, and the sunlight is AM1.5G. The sphere is far smaller than the wavelength, and a value for a range is a mean over photon energy.", "These are the figures of the magnetic order that is given, and can change much with that order. The plasma energy and colour can be far off if the moments are false. r²SCAN misplaces the f levels of La, so the transitions from or to them are unreliable.", "The lowest plasmon is taken as the first energy at which ε₁ rises through zero with an ε₂ under 2, or under 5 if that zero is sharp. The strongest peak of energy loss can lie far higher. Over 8 eV ε₁ often grazes zero, so the plasmon can be many eV wide, and another zero could have counted. Its energy hasn't been tested against measurement.", "The remaining notes are on the crystal's structure and ground state.", "r²SCAN can give a metal moments that are too large, or that the real one lacks, and can choose the wrong order."], "values": {"unscreened_plasma_energy_of_free_electrons_eV": 2.74, "least_unscreened_plasma_energy_over_polarisations_eV": 1.28, "polarisation_of_plasmon_and_onset": "across c", "lowest_plasmon_eV": 10.42, "interband_onset_eV": null, "reflectance_percent": {"450 nm": 60, "550 nm": 59, "633 nm": 60, "650 nm": 60}, "permittivity_at_633_nm": {"ε1": -6.0, "ε2": 20}, "interband_ε2": {"0.5 eV": 57, "0.75 eV": 41, "1 eV": 37, "1.25 eV": 34, "1.5 eV": 27, "2 eV": 19, "3 eV": 9.5, "5 eV": 3.2}, "plasmonic_quality_−ε1/ε2_at_633_nm": 0.3, "colour_CIELAB": {"L*": 81, "a*": 1, "b*": -1, "C*": 1}, "sunlight_absorbed_by_an_opaque_piece_percent": 39, "daylight_through_a_10_nm_film_percent": 24, "width_of_hyperbolic_range_eV": 0.0, "absorption_of_a_small_sphere_in_water_um2_per_um3": {"400 to 700 nm": 18, "700 to 1350 nm": 4.9}, "mean_interband_ε2_from_800_to_2500_nm": 38}, "structure": {"cell": {"a": 3.82, "c": 19.217}, "sites": [["La", "2g", 0, 0, 0.1332], ["La", "2g", 0, 0, 0.3887], ["Y", "1c", 0.5, 0.5, 0], ["Y", "2h", 0.5, 0.5, 0.2591], ["Mg", "1d", 0.5, 0.5, 0.5]], "relaxed_in": "r²SCAN", "starting_structure": "a calculated one from the Alexandria database"}, "ground_state": {"method": "r²SCAN", "program": "dft", "energy_above_hull_meV_per_atom": 35, "magnetic_order": "ferromagnetic"}, "notes_on_the_results": {"notes": ["The free electrons' plasma energy is 2.74 eV (3.2 across c and 1.3 along c). The plasmon is given for light polarised across c, where the crystal conducts best. That polarisation's ε₁ first rises through zero at 0.84 eV, but with an ε₂ of 38 that is too damped to count as a plasmon. The lowest zero that is sharp, or has little loss, is the plasmon at 10.42 eV.", "For light polarised across c, the ε₂ of the transitions between bands is already over 1 at 0.3 eV, the lowest energy that is looked at, so no onset is given. A clear window, in which it stays under 1 just above the plasmon, is looked for only where the plasmon lies under 5 eV.", "At 633 nm, depending on the polarisation, it reflects 59% across c and 62% along c, a contrast of 3 points.", "The absorption of a small sphere of it in water has no strong, clear peak between 0.5 and 5 eV, but rises to 157 μm² per μm³ by 5 eV. The sphere's plasmon needs ε₁ near −3.5 and a small ε₂.", "From 0.3 eV, the lowest energy that is looked at, to 0.84 eV, ε₁ is negative for one polarisation and positive for another, and that is the widest of several such stretches. But to count as hyperbolic it has to be larger in size than ε₂ in both, and no such range is 0.05 eV wide. Within that stretch it comes nearest at 0.33 eV, where ε is −45 + 81i across c and 37 + 82i along c."]}, "run_times": {"this_property": ["r²SCAN single point with independent-particle optics (8 atoms, 324 k-points, 162-point k-mesh for the optics, 185 bands, k·p interpolation between the k-points, spin-polarised): 3.5 min on 4 vCPUs (AMD EPYC)."]}}